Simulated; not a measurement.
{"material": "GaSe-type GaInSe₂ (Se–In–Ga–Se from the bottom) on GaSe-type GaInSe₂ (Se–Ga–In–Se from the bottom), antiparallel", "series": ["One layer on GaSe-type GaInSe₂ (Se–Ga–In–Se from the bottom), antiparallel, on a common lattice: the upper layer changes", "GaSe-type GaInSe₂ (Se–In–Ga–Se from the bottom) on one layer, antiparallel, on a common lattice: the lower layer changes", "Bilayers of one compound, of GaSe's type, with a centre of inversion: the compound changes"], "method": "Plane-wave PAW DFT in VASP, with static nuclei and a dipole correction, for a free-standing stack. It's relaxed in r²SCAN+rVV10 at 480 eV and 12×12 k-points, and again in each of rev-vdW-DF2, optB86b-vdW and LDA, on that method's own lattice. The lattice is the lone layer's. HSE06-D3(BJ) gives single points on the r²SCAN+rVV10 structures, at 350 eV and 6×6 k-points. Levels are generalised Kohn–Sham ones, on the mesh and the lines of symmetry, or for HSE06 on its mesh and at the main method's edges and valleys. Spin–orbit coupling is left out unless it's named, and starts with spin were tried in r²SCAN+rVV10. Each layer's type of structure is assumed, and it may never have been made in that form. The whole upper layer is shifted along the cell's long diagonal, and at each shift only its mean place in the plane is held. Each stacking keeps its symmetry, which in the hollows is threefold. Barriers and stresses are read from a Fourier series through those energies and slopes. Real bilayers switch by moving their walls, so the barrier gives no coercive field. The FFT grids are set by hand, so that compared runs share them, and VASP warns wherever one is under its accurate size.", "definitions": "In the eclipsed stacking the facing anions lie over each other, and the hollow ones are a third and two thirds of the cell's long diagonal from it. A stacking's letters are its planes' sites from the bottom, with capitals for the anions and a space between layers. Two layers are parallel if the sites run the same way from the first plane of each to its second. The binding energy is against the layers alone on the same lattice, per area of one interface, and a spacing is between the facing planes of atoms.", "known_errors": ["Against measurements, r²SCAN+rVV10's mean absolute error, as a share of their mean, is 16% for the steps of BN's and four dichalcogenides' parallel stacks of 2 to 6 layers (chiefly Wang et al., arXiv:2108.07659, and Cao et al., arXiv:2407.20303; 14 values, mostly too low; 18% in changes between like cases, with 13 of 16 the right way; mark met); 2.8% for a BN bilayer's steps up to 1.7 GPa (arXiv:2609.30491; 5 values, mostly too high; 13% in changes between like cases, with 10 of 10 the right way; mark met); 6% for the splittings at K between the layers of WSe₂ (2 values; 36% in changes between like cases, with 1 of 1 the right way; mark met); 7% for bilayers' shear modes (10 values, mostly too low; 29% in changes between like cases, with 4 of 4 the right way; mark met); 6% for their breathing modes (7 values, mostly too low; 48% in changes between like cases, with 5 of 5 the right way; mark met); 51% for a shear wall's width in WS₂ (Weston et al., arXiv:1911.12664, who don't define it; 1 value, too high; mark missed); 0.3% for hexagonal layers' lattice constants, against their bulk crystals' (11 values, mostly too high; 2.2% in changes between like cases, with 53 of 53 the right way; mark met); 1.6% for the distances between layers' middles, against their bulk crystals' (13 values, mostly too high; 3.4% in changes between like cases, with 67 of 67 the right way; mark met). The marks are our own, and were set beforehand.", "Barriers and binding energies weren't checked against measurements. In an early sample of these bilayers, the bridge's energy differs from the RPA's by 6% (40 cases, and 30% at worst) in r²SCAN+rVV10, and by 77% (40 cases, mostly above, and 124% at worst) in HSE06-D3(BJ). Neither the RPA nor HSE06-D3(BJ) has its own spacings, on which that energy depends steeply.", "The LDA has no long-range dispersion. Its binding energies in an early sample of bilayers differ from r²SCAN+rVV10's by 34% (144 cases, mostly below, and 50% at worst).", "In an early sample, Quantum ESPRESSO differs from VASP by 7% (47 cases, mostly below, and at worst −9.9 against +1.9 mV) in the step, and 11% (56 cases, mostly below, and 18% at worst) in the bridge's energy. Each such percentage is the sum of the differences' sizes over the sum of the values'. A later case can differ by more than the sample's worst.", "A Janus layer's own step differs between the codes through Quantum ESPRESSO's potentials, which were made for PBE. In one MoSSe layer its step is 11% under VASP's with PseudoDojo's and 5% over with SG15's, while harder potentials move VASP's by under 2%.", "Band edges and gaps weren't checked against measurements. These methods' gaps, HSE06's included, are usually under a free layer's quasiparticle gap."], "doubts": ["Some of these results are doubtful; see the notes after them."], "layers_from_the_bottom": [{"layer": "GaSe-type GaInSe₂ (Se–Ga–In–Se from the bottom)", "structure": "of GaSe's type", "r²SCAN+rVV10": {"own_lattice_constant_A": 3.873, "strain_percent": 0.0, "size_of_its_own_step_V": 0.255}}, {"layer": "GaSe-type GaInSe₂ (Se–In–Ga–Se from the bottom)", "structure": "of GaSe's type", "r²SCAN+rVV10": {"own_lattice_constant_A": 3.873, "strain_percent": 0.0, "size_of_its_own_step_V": 0.255}}], "symmetry": "The pair has a centre of inversion at every shift, so no stacking has a dipole, and it isn't a sliding ferroelectric.", "lattice_constant_A": {"r²SCAN+rVV10": 3.873, "rev-vdW-DF2": 3.904, "optB86b-vdW": 3.893, "LDA": 3.823}, "binding_energy_in_the_lower_hollow_meV_per_A2": {"r²SCAN+rVV10": 15.0, "LDA": 9.65}, "stackings": {"first hollow": {"sites": "AbbA BaaB", "spacing_A": {"r²SCAN+rVV10": 3.212, "rev-vdW-DF2": 3.117, "optB86b-vdW": 3.118, "LDA": 2.992}, "upward_force_left_on_the_upper_layer_eV_per_A_per_cell": {"HSE06-D3(BJ)": -0.095}, "shear_mode_of_rigid_layers_per_cm": {"r²SCAN+rVV10": 12.0, "optB86b-vdW": 12.0, "LDA": 12.5}, "breathing_mode_of_rigid_layers_per_cm": {"r²SCAN+rVV10": 24.1, "rev-vdW-DF2": 24.7, "optB86b-vdW": 24.7, "LDA": 25.9}, "gap_eV": {"r²SCAN+rVV10": 1.556, "rev-vdW-DF2": 0.972, "rev-vdW-DF2 with spin–orbit coupling": 0.949, "optB86b-vdW": 1.05, "LDA": 1.1, "HSE06": 1.938}, "valence_and_conduction_edges_against_the_vacuum_above_eV": {"r²SCAN+rVV10": [-5.754, -4.198], "rev-vdW-DF2": [-5.694, -4.722], "rev-vdW-DF2 with spin–orbit coupling": [-5.665, -4.716], "optB86b-vdW": [-5.658, -4.608], "LDA": [-5.613, -4.514], "HSE06": [-5.98, -4.042]}, "their_places": {"r²SCAN+rVV10": ["0.18 of the way from Γ to K, with 50% and 50% on the layers from the bottom", "Γ, with 50% and 50% on the layers from the bottom"], "rev-vdW-DF2 with spin–orbit coupling": ["0.19 of the way from Γ to K, with 50% and 50% on the layers from the bottom", "Γ, with 50% and 50% on the layers from the bottom"], "HSE06": ["0.18 of the way from Γ to K, with 50% and 50% on the layers from the bottom", "Γ, with 50% and 50% on the layers from the bottom"]}}, "second hollow": {"sites": "AbbA CbbC", "energy_over_the_first_hollow_meV_per_cell": {"r²SCAN+rVV10": 4.04, "rev-vdW-DF2": -1.7, "optB86b-vdW": -0.86, "LDA": 2.65, "HSE06-D3(BJ)": -1.58}, "spacing_A": {"r²SCAN+rVV10": 3.191, "rev-vdW-DF2": 3.05, "optB86b-vdW": 3.061, "LDA": 2.928}, "upward_force_left_on_the_upper_layer_eV_per_A_per_cell": {"HSE06-D3(BJ)": -0.097}, "shear_mode_of_rigid_layers_per_cm": {"r²SCAN+rVV10": 11.9, "optB86b-vdW": 12.9, "LDA": 13.6}, "breathing_mode_of_rigid_layers_per_cm": {"r²SCAN+rVV10": 22.4, "rev-vdW-DF2": 23.0, "optB86b-vdW": 23.0, "LDA": 23.2}, "gap_eV": {"r²SCAN+rVV10": 1.543, "rev-vdW-DF2": 0.942, "rev-vdW-DF2 with spin–orbit coupling": 0.921, "optB86b-vdW": 1.023, "LDA": 1.061, "HSE06": 1.925}, "valence_and_conduction_edges_against_the_vacuum_above_eV": {"r²SCAN+rVV10": [-5.738, -4.196], "rev-vdW-DF2": [-5.662, -4.721], "rev-vdW-DF2 with spin–orbit coupling": [-5.636, -4.715], "optB86b-vdW": [-5.63, -4.607], "LDA": [-5.572, -4.511], "HSE06": [-5.964, -4.039]}, "their_places": {"r²SCAN+rVV10": ["0.18 of the way from Γ to K, with 50% and 50% on the layers from the bottom", "Γ, with 50% and 50% on the layers from the bottom"], "rev-vdW-DF2 with spin–orbit coupling": ["0.19 of the way from Γ to K, with 50% and 50% on the layers from the bottom", "Γ, with 50% and 50% on the layers from the bottom"], "HSE06": ["0.18 of the way from Γ to K, with 50% and 50% on the layers from the bottom", "Γ, with 50% and 50% on the layers from the bottom"]}}, "bridge": {"sites": "midway between the hollows", "energy_over_the_first_hollow_meV_per_cell": {"r²SCAN+rVV10": 16.19, "LDA": 16.29, "HSE06-D3(BJ)": 21.75}, "spacing_A": {"r²SCAN+rVV10": 3.315, "LDA": 3.1}, "upward_force_left_on_the_upper_layer_eV_per_A_per_cell": {"HSE06-D3(BJ)": -0.095}}, "eclipsed": {"sites": "AbbA AccA", "energy_over_the_first_hollow_meV_per_cell": {"r²SCAN+rVV10": 71.98, "LDA": 63.05, "HSE06-D3(BJ)": 113.85}, "spacing_A": {"r²SCAN+rVV10": 3.847, "rev-vdW-DF2": 3.744, "optB86b-vdW": 3.738, "LDA": 3.68}, "upward_force_left_on_the_upper_layer_eV_per_A_per_cell": {"HSE06-D3(BJ)": -0.085}}}, "sliding_between_the_hollows": {"methods_agree_on_the_lower_hollow": "no", "barrier_from_the_lower_hollow_meV_per_cell": {"r²SCAN+rVV10": 16.35, "LDA": 16.48}, "barrier_from_the_lower_hollow_meV_per_A2": {"r²SCAN+rVV10": 1.259, "LDA": 1.302}, "barrier_from_the_higher_hollow_meV_per_cell": {"r²SCAN+rVV10": 12.32, "LDA": 13.83}, "largest_shear_stress_out_of_the_lower_hollow_MPa": {"r²SCAN+rVV10": 269.0, "LDA": 273.0}}, "r²SCAN+rVV10_along_the_long_diagonal": {"shift_from_the_eclipsed_stacking_A": [0.0, 1.118, 2.236, 2.795, 3.354, 3.913, 4.472, 5.59], "energy_meV_per_cell": [71.98, 44.85, 0.0, 8.39, 16.19, 11.69, 4.04, 46.17], "spacing_A": [3.847, 3.569, 3.212, 3.267, 3.315, 3.26, 3.191, 3.565]}, "r²SCAN+rVV10_structure_in_the_first_hollow": {"cell_A": [[3.3537, -1.9363, 0.0], [3.3537, 1.9363, 0.0], [0.0, 0.0, 28.0]], "fractional_positions": {"Se": "0.0000 0.0000 0.2612; 0.0000 0.0000 0.4427; 0.3333 0.3333 0.5573; 0.3333 0.3333 0.7388", "Ga": "0.3333 0.3333 0.3011; 0.0000 0.0000 0.6989", "In": "0.3333 0.3333 0.3944; 0.0000 0.0000 0.6056"}}, "notes_on_the_results": {"doubts": ["In r²SCAN+rVV10 a smooth curve misses the calculated energies or slopes by over 5% of the barrier, so what is read from that curve is rough. r²SCAN+rVV10's curve is instead drawn through its energies alone, since its forces can ripple across the FFT grid."]}, "run_times": ["r²SCAN+rVV10 relaxation in VASP, 3 runs (4 atoms): 171 to 570 s each on 8 vCPUs (AMD EPYC).", "r²SCAN+rVV10 relaxation in VASP, 3 runs (8 atoms): 545 to 973 s each on 16 vCPUs (AMD EPYC).", "r²SCAN+rVV10 relaxation in VASP, 6 runs (8 atoms): 411 to 796 s each on 32 vCPUs (AMD EPYC).", "r²SCAN+rVV10 single point and bands in VASP, 2 runs (8 atoms): 280 to 351 s each on 32 vCPUs (AMD EPYC).", "r²SCAN+rVV10 single points in VASP, 2 runs (8 atoms): 881 to 1,408 s each on 16 vCPUs (AMD EPYC).", "rev-vdW-DF2 relaxation in VASP, 5 runs (4 to 8 atoms): 78 to 398 s each on 8 vCPUs (AMD EPYC, Intel Xeon).", "rev-vdW-DF2 relaxation in VASP, 5 runs (8 atoms): 360 to 512 s each on 16 vCPUs (AMD EPYC, Intel Xeon).", "rev-vdW-DF2 single point and bands in VASP, 2 runs (8 atoms): 176 to 182 s each on 16 vCPUs (AMD EPYC).", "rev-vdW-DF2 single point and bands with spin–orbit coupling in VASP, 2 runs (8 atoms): 428 to 643 s each on 32 vCPUs (AMD EPYC).", "rev-vdW-DF2 single points in VASP, 2 runs (8 atoms): 530 to 748 s each on 8 vCPUs (AMD EPYC).", "optB86b-vdW relaxation in VASP, 5 runs (4 to 8 atoms): 112 to 384 s each on 8 vCPUs (AMD EPYC).", "optB86b-vdW relaxation in VASP, 5 runs (8 atoms): 196 to 627 s each on 16 vCPUs (AMD EPYC).", "optB86b-vdW single point and bands in VASP, 2 runs (8 atoms): 175 to 224 s each on 16 vCPUs (AMD EPYC).", "optB86b-vdW single points in VASP, 2 runs (8 atoms): 791 to 871 s each on 8 vCPUs (AMD EPYC, Intel Xeon).", "LDA relaxation in VASP, 5 runs (4 to 8 atoms): 41 to 331 s each on 8 vCPUs (AMD EPYC, Intel Xeon).", "LDA relaxation in VASP, 5 runs (8 atoms): 299 to 447 s each on 16 vCPUs (AMD EPYC, Intel Xeon).", "LDA single point and bands in VASP, 2 runs (8 atoms): 137 to 235 s each on 16 vCPUs (AMD EPYC, Intel Xeon).", "LDA single points in VASP, 2 runs (8 atoms): 944 to 965 s each on 8 vCPUs (AMD EPYC).", "HSE06-D3(BJ) single point in VASP, 4 runs (8 atoms): 444 to 820 s each on 32 vCPUs (AMD EPYC, Intel Xeon).", "r²SCAN+rVV10 single points with spin in VASP, 2 runs (8 atoms): 1,019 to 1,211 s each on 16 vCPUs (AMD EPYC).", "r²SCAN+rVV10 single points of the layers, together and alone, in VASP, 2 runs (8 atoms): 428 to 529 s each on 16 vCPUs (Intel Xeon)."]}